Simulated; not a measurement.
{"formula": "Sc2O2Se", "space_group": "P6_3/mmc", "property": "refractive index and optical absorption", "method": {"name": "r²SCAN by independent particles, moved to HSE06's gap, without excitons, local fields, phonons or spin–orbit coupling", "program": "dft", "known_error": "In our tests on 54 crystals with direct gaps over 1.2 eV, it missed the refractive index measured below the gap by 3% on average, while Abbe numbers were about a quarter too high, and absorption near the edge was often only half the measured."}, "notes": ["The onsets share the error of HSE06's gap. In our tests on 150 semiconductors to which it gave 1 to 4 eV, HSE06 missed the measured gap by 0.3 eV on average, and was up to about 1 eV too narrow in ionic ones.", "The remaining notes are on the crystal's structure and ground state.", "The gap in r²SCAN is typically 20 to 30% too narrow, by our tests."], "caution": "Some of these results are doubtful; see the notes after them.", "structure": {"cell": {"a": 3.581, "c": 12.879}, "sites": [["Sc", "4f", "1/3", "2/3", 0.1022], ["O", "4f", "1/3", "2/3", 0.5633], ["Se", "2b", 0, 0, 0.25]], "relaxed_in": "r²SCAN", "starting_structure": "a calculated one, made by putting other elements into a structure from the Materials Project or the Crystallography Open Database and relaxing it with the learned potential PET-OMat"}, "values": {"refractive_index_at_long_wavelengths": 2.49, "electronic_permittivity": 6.21, "refractive_index_at_589_nm": 2.64, "refractive_index_at_589_nm_by_polarisation": {"across c": 2.61, "along c": 2.7}, "birefringence_at_long_wavelengths": 0.089, "birefringence_at_589_nm": 0.085, "abbe_number": null, "onset_of_direct_absorption_at_1_per_μm_eV": 2.96, "onset_above_band_gap_eV": 0.79, "onset_of_direct_absorption_at_10_per_μm_eV": 3.24, "direct_absorption_at_589_nm_per_μm": 0, "efficiency_of_an_ideal_solar_cell_0.5_μm_thick_by_direct_absorption_percent": 3.6}, "ground_state": {"method": "r²SCAN", "program": "dft", "energy_above_hull_meV_per_atom": 0, "magnetic_order": "none"}, "notes_on_the_results": {"notes": ["Every transition is moved up by 0.50 eV, which makes the least direct gap 2.81 eV, as in HSE06. The band gap in HSE06 is 2.17 eV, and without phonons nothing is absorbed between the two.", "The transition across r²SCAN's least direct gap, at Γ, is forbidden or nearly so: its Kane energy 2|p|²/m is under 0.01 eV. The first transition at that point whose mean Kane energy is 1 eV or more lies 0.23 eV higher.", "Some polarisation reaches 1 per μm at 2.95 eV, and at 3.32 eV all of them do, a spread of 0.38 eV. By axis, it is first reached at 2.95 eV across c and 3.32 eV along c.", "Up to 10 eV, the mean ε₂, smoothed, has peaks of 5.5 at 4.4 eV, 9.4 at 5.7 eV, 9.4 at 6.9 eV and 8.5 at 7.6 eV.", "The mean index rises by 0.1418 from 656 to 486 nm, for an Abbe number of 11.6, which doesn't count, since with phonons the crystal would absorb some of that light across its indirect gap.", "Sunlight (AM1.5G) offers 11.1 mA/cm² above the band gap of 2.17 eV, of which a film 500 nm thick on a mirror, with no reflection at its front, absorbs 2.2 by direct transitions. With only the radiative loss of a perfect absorber with that gap, a film's efficiency would be 3.6%. With so indirect a gap a real film also absorbs with a phonon's help, as silicon does, and could be far more efficient.", "Spin–orbit coupling, which is left out, narrows the least direct gap by 0.15 eV, and may move the onsets by as much.", "The remaining notes are on the crystal's structure and ground state.", "Learned potentials relaxed some other structures of this formula and put them higher, and DFT didn't calculate them, so one may still be lower."]}, "run_times": {"this_property": ["HSE06 single point with band energies (10 atoms, 192 k-points, bands at 3 k-points): 32 s on 16 vCPUs (AMD EPYC).", "r²SCAN single point with independent-particle optics, 2 runs (10 atoms, 192 k-points): 7 s (1 k-point for the optics, 35 empty bands) and 2.8 min (51 empty bands) on 4 vCPUs (AMD EPYC).", "Together these used 20 vCPU-minutes."]}}